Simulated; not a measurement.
{"step": "CH3N(CH3)CH2CH2NCH3* → CH3NCH2CHN(CH3)CH3* + H*", "face": "NiSi(111)", "about": "Part of a network of reactions for the thermal atomic layer deposition of NiSi on itself. The slab was cut from the crystal at rev-vdW-DF2's lattice (a = 5.156, b = 3.364, c = 5.600 Å), and is 8.2 Å thick, with its lowest 57% of atoms held and Ni and Si outermost. In rev-vdW-DF2 it had the lowest surface energy, by only 1 to 3%, of 39 endings of 9 low-index faces that aren't polar, each in its smallest cell, at chemical potentials midway between those of the film's equilibria with its two neighbouring solids. In rev-vdW-DF2's tests of this slab with Cl, CO and an adatom, a finer k-mesh than the energies' moved an energy of adsorption by up to 0.01 eV (0.8%), a wider cell (where the site was the same) by 0.009 eV (0.7%), and more held layers by 0.03 eV (2.3%), where the percentages are of those energies' mean size.", "method": "Plane-wave PAW DFT in our DFT code. rev-vdW-DF2 made the structures and vibrations, from starts that learned potentials proposed, and r²SCAN+rVV10, optB88-vdW and RPBE are single points on those structures. optB88-vdW is close kin to rev-vdW-DF2, so their agreement shows little, and RPBE has no dispersion, so it binds large fragments too weakly. A star marks what is adsorbed. Each fragment is alone in its cell on a clean face, where a film that grows is crowded and rough. Energies are electronic, with no zero-point energy unless they say so. The slab is Ni42Si48, with its lowest 51 atoms held, in a cell of 1.16 nm² by 27.5 Å, with a dipole correction. Its k-mesh is 2×2 shifted for structures and 3×3 shifted for energies, which are extrapolated from a Gaussian smearing of 0.2 eV. Each energy had a search for lower electronic states. rev-vdW-DF2's also tested for a magnet, and the other methods have spin only where it found one. Wavenumbers are with the slab held still, so by the reduced mass the stretch of a bond to one of its atoms is too low, by up to about half where that atom is much the lighter. Reactants and products are each at their lowest found, and apart, from runs that aren't among those timed here. Atoms count as bonded within 1.22 times the sum of their covalent radii plus 0.1 Å, and hollows of different stacking aren't told apart.", "search": "The learned potential PET-MAD began 18 scans and 40 guesses with the bonds half made, and refined the lowest, which it also tried at 24 other places. Another learned potential climbed from 32 copies of the lowest tops. DFT tried 3 of the lowest paths, and a lower one may exist. Moves between sites and conformers are taken to be faster than the step. One calculator jumped between all these structures, which is the likely cause of any warning on its trajectory's energy.", "known_errors": ["Against 15 barriers of small molecules on Ru, Rh, Ir and NiAl, derived from measurements (three are those of functionals that match molecular beams, one of them RPBE), the mean absolute error was 0.41 eV (46% of the mean size) in rev-vdW-DF2, 0.50 (55%) in r²SCAN+rVV10, 0.35 (39%) in optB88-vdW and 0.16 (18%) in RPBE. On average rev-vdW-DF2 put the 7 from the gas 0.56 eV (77%) too low, the 5 splittings on the surface 0.29 eV (31%) too low and the 3 recombinations 0.28 eV (22%) too high. In rev-vdW-DF2, 29 differences between them of over 0.2 eV (0.87 on average) were 58% off, and 86% had the right sign. So rev-vdW-DF2 missed our pass mark (0.2 eV and 25%, with differences under 50% off and 85% right in sign). RPBE met it. Trends between faces are barely tested. No measured case had a halogen, a precursor or a large ligand, or was on Mo or a silicide.", "A random 162 steps were searched again on PET-MAD alone, about three times as hard and from another seed. In rev-vdW-DF2 its top was over 0.1 eV lower (about 14% of a typical barrier) in 24, and that much higher in 11. Only 10 of the lower ones were converged saddles that lead to the products, and those were at most 0.5 eV lower.", "As a test of the program alone, VASP made r²SCAN+rVV10 single points on the same structures for 1099 steps of smaller fragments without spin. Its barriers differed from our DFT code's by a mean 0.004 eV (0.6% of their mean size), and by at most 0.03."], "outcome": "The top is a saddle that was converged on DFT's forces, with a negative curvature along its mode. DFT relaxations from its two sides gave the structures before and after it. Those could stop at 0.05 eV/Å, so either may be a shelf and no true minimum.", "top_above_the_reactants_eV": {"rev-vdW-DF2": 1.26, "r²SCAN+rVV10": 1.21, "optB88-vdW": 1.39, "RPBE": 1.44, "range": "0.23 eV, 17% of their mean size (0.18 eV without RPBE)"}, "reaction_energy_eV": {"rev-vdW-DF2": -0.46, "r²SCAN+rVV10": -0.65, "optB88-vdW": -0.45, "RPBE": -0.3, "range": "0.35 eV, 75% of their mean size (0.20 eV without RPBE)", "signs": "agree"}, "rates": {"about": "By transition-state theory, at kT/h over the highest in free energy of the top and the two sides, with no tunnelling, diffusion or count of equivalent paths. Where two fragments meet, a constant is per site, and is to be multiplied by both coverages. The adsorbate's atoms vibrate harmonically on a rigid slab, with imaginary modes and those under 50 cm⁻¹ raised to that, which understates the entropy of what is loosely bound.", "°C": [200, 300, 400], "forward": {"rev-vdW-DF2_zero_point_change_to_the_top_eV": -0.16, "rev-vdW-DF2_prefactor_over_the_top_at_300_°C_per_s": "2.7e+12", "log10_rate_constant_per_s": {"rev-vdW-DF2": [0.6, 2.7, 4.2], "r²SCAN+rVV10": [1.2, 3.2, 4.6], "optB88-vdW": [-0.7, 1.6, 3.3], "RPBE": [-1.2, 1.2, 2.9], "range": [2.4, 2.0, 1.7], "range_without_RPBE": [1.9, 1.6, 1.3]}}, "backward": {"rev-vdW-DF2_zero_point_change_to_the_top_eV": -0.05, "rev-vdW-DF2_prefactor_over_the_top_at_300_°C_per_s": "1.3e+13", "log10_rate_constant_per_s": {"rev-vdW-DF2": [-4.8, -1.6, 0.6], "r²SCAN+rVV10": [-6.2, -2.7, -0.3], "optB88-vdW": [-6.0, -2.6, -0.2], "RPBE": [-4.9, -1.7, 0.6], "range": [1.4, 1.1, 0.9], "range_without_RPBE": [1.4, 1.1, 0.9]}}}, "in_rev-vdW-DF2": {"apart": {"CH3N(CH3)CH2CH2NCH3*": "N to 1 Si (×2)", "CH3NCH2CHN(CH3)CH3*": "N to 1 Si (×2); C to 1 Si", "H*": "H to 1 Si"}, "along_the_path": {"before": {"eV_against_the_top_on_the_structures_mesh": -1.08, "parting_C9–H11_Å": 1.11, "bonded": "N to 1 Si (×2)"}, "top": {"eV_against_the_top_on_the_structures_mesh": 0.0, "parting_C9–H11_Å": 1.58, "bonded": "N to 1 Si (×2); C to 1 Ni; H to 1 Ni"}, "after": {"eV_against_the_top_on_the_structures_mesh": -0.79, "parting_C9–H11_Å": 2.62, "bonded": "N to 1 Si (×2); C to 1 Ni; H to 1 Ni and 1 Si"}}, "at_the_top": {"bonds_to_the_slab_Å": {"N5–Si(s)": [1.76], "C9–Ni(s)": [2.17], "H11–Ni(s)": [1.5], "N12–Si(s)": [2.06]}, "own_bonds_Å": {"C1–N5": 1.46, "N5–C6": 1.45, "C6–C9": 1.52, "C9–N12": 1.54, "N12–C13": 1.49, "N12–C17": 1.49}, "bader_charge_e": -0.96, "bader_charges_e": {"C1": 0.34, "N5": -1.41, "C6": 0.38, "C9": 0.09, "N12": -1.08, "C13": 0.27, "C17": 0.27}, "work_function_eV": {"clean": 4.92, "with_it": 3.52}, "d_band_centre_of_the_bonded_atoms_when_clean_eV": -2.02, "largest_move_of_a_slab_atom_Å": 0.19, "wavenumbers_cm-1": "1008i 77 98 122 137 189 211 227 267 282 307 323 333 353 389 399 454 512 572 655 709 888 943 968 995 1048 1072 1098 1121 1130 1145 1165 1199 1208 1233 1331 1340 1374 1398 1404 1417 1422 1425 1433 1440 1447 1462 1938 2815 2868 2876 2914 2915 2921 2934 2994 2997 3013 3024 3048", "structure_Å": "C1 0.00 0.00 2.50; H2 -0.67 -0.21 3.36; H3 0.92 0.47 2.90; H4 -0.50 0.73 1.85; N5 0.26 -1.23 1.77; C6 0.84 -2.27 2.59; H7 0.36 -2.24 3.58; H8 1.92 -2.12 2.77; C9 0.71 -3.66 1.99; H10 1.23 -4.34 2.69; H11 1.94 -4.15 1.12; N12 -0.72 -4.22 1.89; C13 -1.76 -3.41 2.58; H14 -2.74 -3.85 2.35; H15 -1.73 -2.38 2.22; H16 -1.60 -3.44 3.67; C17 -0.75 -5.58 2.49; H18 0.03 -6.20 2.03; H19 -1.73 -6.04 2.29; H20 -0.59 -5.50 3.58; Si(s) 0.64 -1.27 0.05; Ni(s) 1.29 -3.57 -0.10; Si(s) -0.91 -4.31 -0.16"}}, "run_times": ["a search for a fragment's poses with the learned potential PET-MAD (110 atoms): 1,331 s on 16 vCPUs (AMD EPYC).", "a search for a step's saddles with the learned potential PET-MAD (110 atoms): 932 s on 16 vCPUs (AMD EPYC).", "rev-vdW-DF2 search for a saddle and its ends in our DFT code, with the learned potential PET-MAD choosing the steps (110 atoms): 3,892 s on 16 vCPUs (AMD EPYC).", "rev-vdW-DF2 relaxation of a slab in our DFT code (90 atoms): 40 s on 16 vCPUs (AMD EPYC).", "rev-vdW-DF2 single point on a slab in our DFT code, with a search for lower electronic states, 3 runs (90 to 110 atoms): 25 to 306 s each on 16 vCPUs (AMD EPYC).", "r²SCAN+rVV10 single point on a slab in our DFT code, with a search for lower electronic states, 2 runs (90 to 110 atoms): 171 to 185 s each on 16 vCPUs (AMD EPYC).", "optB88-vdW single point on a slab in our DFT code, with a search for lower electronic states, 2 runs (90 to 110 atoms): 38 to 79 s each on 16 vCPUs (AMD EPYC).", "RPBE single point on a slab in our DFT code, with a search for lower electronic states, 2 runs (90 to 110 atoms): 40 to 57 s each on 16 vCPUs (AMD EPYC).", "searches for saddles and their ends with a learned potential, and not DFT (110 atoms): 45 s on one shared H100.", "rev-vdW-DF2 force constants of an adsorbate by finite differences in our DFT code, 4 runs (110 atoms): 441 to 590 s each on 16 vCPUs (AMD EPYC)."]}